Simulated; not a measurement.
{"formula": "TiNiRhAu", "space_group": "Pmmm", "property": "plasma frequency and Fermi velocity", "method": {"name": "r²SCAN", "program": "The DFT code and BoltzTraP2 26.3.1", "known_error": "In our tests on 28 metals, its plasma frequencies missed the measured ones by 13% in the median and were mostly too high, most of all in the magnets Fe and FeSn, at 1.7 and 2.6 times the measured."}, "notes": ["BoltzTraP2 interpolated the bands from 581 irreducible k-points. The sums over the Fermi surface are at 300 K, without spin–orbit coupling. The plasma frequency is Drude's, unscreened. All electrons are taken to have one mean free path λ, which isn't calculated. Correlations that make electrons heavier are left out."], "values": {"plasma_frequency_eV": 2.54, "rms_fermi_velocity_1e5_m_per_s": 4.81, "resistivity_times_mean_free_path_1e-16_ohm_m2": 41.3, "lowest_plasma_frequency_eV": 2.25, "highest_plasma_frequency_eV": 2.98, "resistivity_times_mean_free_path_along_best_axis_1e-16_ohm_m2": 32.2, "resistivity_times_mean_free_path_along_worst_axis_1e-16_ohm_m2": 49.2}, "structure": {"cell": {"a": 3.672, "b": 3.75, "c": 4.062}, "sites": [["Ti", "1a", 0, 0, 0], ["Ni", "1d", 0.5, 0, 0.5], ["Rh", "1f", 0.5, 0.5, 0], ["Au", "1g", 0, 0.5, 0.5]], "relaxed_in": "r²SCAN", "starting_structure": "a calculated one from the Alexandria database"}, "ground_state": {"method": "r²SCAN", "program": "dft", "energy_above_hull_meV_per_atom": 19, "magnetic_order": "none"}, "notes_on_the_results": {"notes": ["The plasma frequency is 2.98 eV along c, 2.32 along b and 2.25 along a, with a root mean square of 2.54. On their own k-mesh, these sums have 0.15 states per eV and atom at the Fermi level.", "The resistivity times λ is 32.2 × 10⁻¹⁶ Ω m² along c, 47.0 along b and 49.2 along a, with a harmonic mean of 41.3."]}, "run_times": {"this_property": ["r²SCAN single point with band energies, 3 runs (4 atoms, 784 k-points): from 9 s (bands at 320 k-points) to 13 s (bands at 581 k-points) on 4 vCPUs (AMD EPYC), summing to 32 s.", "BoltzTraP2, band interpolation and Boltzmann transport, 2 runs (4 atoms, 6 bands): 6 s (220 irreducible k-points) and 12 s (581 irreducible k-points) on 4 vCPUs (Intel Xeon).", "Together these used 3.3 vCPU-minutes."]}}